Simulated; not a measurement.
{"fragment": "OOH", "formula": "HO2", "face": "Ru(0001)", "about": "Part of a network of reactions for the thermal atomic layer deposition of Ru on itself. The slab was cut from the crystal at rev-vdW-DF2's lattice (a = 2.711, c = 4.276 Å), and is 6.4 Å thick, with its lowest 50% of atoms held. In rev-vdW-DF2's tests of this slab with Cl, CO and an adatom, a finer k-mesh than the energies' moved an energy of adsorption by up to 0.01 eV (0.5%), a wider cell (where the site was the same) by 0.01 eV (0.6%), and more held layers by 0.07 eV (3.3%), where the percentages are of those energies' mean size.", "method": "Plane-wave PAW DFT. rev-vdW-DF2 made the structures and vibrations, from starts that learned potentials proposed, and r²SCAN+rVV10, optB88-vdW and RPBE are single points on those structures. optB88-vdW is close kin to rev-vdW-DF2, so their agreement shows little, and RPBE has no dispersion, so it binds large fragments too weakly. A star marks what is adsorbed. Each fragment is alone in its cell on a clean face, where a film that grows is crowded and rough. Energies are electronic, with no zero-point energy unless they say so. The slab is Ru64, with its lowest 32 atoms held, in a cell of 1.02 nm² by 22.5 Å, with a dipole correction. Its k-mesh is 2×2 shifted for structures and 3×3 shifted for energies, which are extrapolated from a Gaussian smearing of 0.2 eV. Each energy had a search for lower electronic states. rev-vdW-DF2's also tested for a magnet, and the other methods have spin only where it found one. Free molecules and solids were relaxed in rev-vdW-DF2 too, in cells and meshes of their own, and each method has one cutoff for them and the slab. Atoms count as bonded within 1.22 times the sum of their covalent radii plus 0.1 Å, and hollows of different stacking aren't told apart. Wavenumbers are with the slab held still, so by the reduced mass the stretch of a bond to one of its atoms is too low, by up to about half where that atom is much the lighter.", "search": "The learned potential PET-MAD relaxed 40 starts, which were made by docking it at random sites. It then tried 16 changes to the lowest. Another learned potential relaxed 96 more starts. DFT relaxed 3 of the proposed structures.", "known_errors": ["Against 9 binding energies of H, O and small molecules on Ru, Rh and Ir, derived from measurements, the mean absolute error was 0.33 eV (29% of the mean size) in rev-vdW-DF2, 0.49 (43%) in r²SCAN+rVV10, 0.33 (29%) in optB88-vdW and 0.29 (25%) in RPBE. In rev-vdW-DF2, all of them were too strong. RPBE's error is mostly that of NH₃ and two alkanes, which it binds too weakly or not at all. In rev-vdW-DF2, 7 differences between them of over 0.2 eV (0.61 on average) were 25% off, and 100% had the right sign. So rev-vdW-DF2 missed our pass mark (0.2 eV and 25%, with differences under 50% off and 85% right in sign). Trends between faces are barely tested. No measured case had a halogen, a precursor or a large ligand, or was on Mo or a compound.", "A random 75 early fragments were searched again, about three times as hard and from another seed. In rev-vdW-DF2 that found a state over 0.1 eV lower (3% of a mean formation energy) in 6 of them, by at most 0.8 eV. The larger ones among them had had about 50 to 65 starts on PET-MAD, where later ones have 112."], "first_starts_that_became_something_else_on_PET-MAD": {"OH* + O*": 39}, "formation_energy_eV": {"reaction": "2 H2O(g) → OOH* + 1.5 H2(g)", "rev-vdW-DF2": 2.63, "r²SCAN+rVV10": 2.83, "optB88-vdW": 2.52, "RPBE": 3.23, "range": "0.71 eV, 25% of their mean size (0.31 eV without RPBE)", "signs": "agree"}, "in_rev-vdW-DF2": {"bonded": "O to 3 Ru", "bonds_to_the_slab_Å": {"O1–Ru(s)": [2.08, 2.09, 2.1]}, "own_bonds_Å": {"O2–H3": 0.98}, "bader_charge_e": -0.75, "bader_charges_e": {"O1": -0.65, "O2": -0.63, "H3": 0.53}, "work_function_eV": {"clean": 5.3, "with_it": 5.47}, "d_band_centre_of_the_bonded_atoms_when_clean_eV": -1.46, "largest_move_of_a_slab_atom_Å": 0.05, "wavenumbers_cm-1": "12 64 78 175 309 330 345 1001 3612", "structure_Å": "O1 0.00 0.00 1.42; O2 0.14 0.15 3.11; H3 -0.65 -0.39 3.33; Ru(s) 0.00 -1.58 0.04; Ru(s) -1.36 0.77 0.04; Ru(s) 1.34 0.77 0.03"}, "doubts": ["Some of these results are doubtful; see the notes after them."], "notes_on_the_results": {"doubts": ["In DFT 1 of its 3 starts didn't stay whole, and the lowest of those became OH* + O*, so this minimum may be a high and short-lived one, whose energy is no guide to how strongly the face binds it."]}, "run_times": ["a search for a fragment's poses with the learned potential PET-MAD (67 atoms): 261 s on 16 vCPUs (AMD EPYC).", "relaxations with a learned potential, and not DFT (67 atoms): 5 s on one shared H100.", "rev-vdW-DF2 relaxation of a slab, 4 runs (64 to 67 atoms): 29 to 252 s each on 16 vCPUs (AMD EPYC, Intel Xeon).", "rev-vdW-DF2 single point on a slab, with a search for lower electronic states, 3 runs (64 to 67 atoms): 16 to 318 s each on 16 vCPUs (AMD EPYC, Intel Xeon).", "r²SCAN+rVV10 single point on a slab, with a search for lower electronic states, 2 runs (64 to 67 atoms): 130 to 195 s each on 16 vCPUs (AMD EPYC).", "optB88-vdW single point on a slab, with a search for lower electronic states, 2 runs (64 to 67 atoms): 32 to 39 s each on 16 vCPUs (AMD EPYC).", "RPBE single point on a slab, with a search for lower electronic states, 2 runs (64 to 67 atoms): 24 to 44 s each on 16 vCPUs (AMD EPYC, Intel Xeon).", "rev-vdW-DF2 force constants of an adsorbate by finite differences in the DFT code (67 atoms): 265 s on 16 vCPUs (Intel Xeon)."]}